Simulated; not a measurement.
{"subject": "Segregation of As in place of Si to the coincidence interface of C54 TiSi2(001) with Si-terminated 3C-SiC(111)", "series": ["Guests in place of Si at the coincidence interface of C54 TiSi2(001) with Si-terminated 3C-SiC(111), in which the guest changes", "As in place of Si at the interfaces of TiSi2 (C54), in which the other material or the faces that meet changes"], "method": "Plane-wave PAW r²SCAN, at a cutoff of 390 eV, with no spin–orbit coupling, zero-point energy or entropy. The periodic cell has 119 sites and one guest for every 0.59 nm² of the interface, 8.2 Å from its images. Its size is fixed, and its second interface, whose atoms are held, is 14.9 Å away across the TiSi2. The learned potential PET-MAD proposed forms at the interface from 62 starts. r²SCAN relaxed 9 of those forms, mostly the likeliest to be lowest. The perfect crystal, in a cell of 96 sites, was searched likewise. Throughout, the perfect crystal included, the guest replaces one Si atom. It may prefer another sort of site, which isn't compared here. A guest beside a vacancy wasn't tried, and a large one may lie lower there. Nor was it tried on the sites of the SiC or inside that, where it may lie lower. Relaxations ran to 0.015 eV/Å, looser than the program's default, on 6 k-points with a Gaussian smearing of 0.25 eV. Each energy is a single point on 39 k-points, at a smearing of 0.15 eV, with a search for lower electronic states, extrapolated to no smearing. In those the program solves a few k-points and interpolates to the rest, which isn't its default, and the search's trials take a coarser mesh. The other cells' meshes are about as dense. The other methods are such single points on r²SCAN's lowest structures, scaled to their own volume of TiSi2: PBEsol (390 eV, lengths × 0.996) and RPBE (390 eV, lengths × 1.0114). Neighbours are an element's atoms up to 1.25 times as far as its nearest. A segregation energy is a form's energy less that of the guest's lowest form in the perfect crystal, so a negative one means that the interface binds it. Whether the guest would dissolve or precipitate isn't tested.", "known_errors": "In our tests on 6 cases at interfaces, twice the area moved the lowest segregation energy by 0.04 eV on average (8% of the mean size, and at most 0.11 eV), and the change in the work of separation by 0.07 eV on average (8% of the mean size, and at most 0.18 eV). Harder searches on other potentials found a form over 0.05 eV lower, in the bulk or at the interface, in none of 20 random cases, and on the faces in 4 of 20. None of those tests had a compound wire or SiO2. ", "lab_check": "Too few measurements could be compared to pass or fail our segregation energies at interfaces. Against the only one, a loosely measured enthalpy at Al's interface with Al₂O₃, r²SCAN bound the guest too weakly, by 57% of the measured size.", "clean_interface": {"method": "r²SCAN", "surface_cells_of_wire_and_partner": [3, 7], "angle_between_their_shortest_lattice_vectors_deg": 10.7, "wire_strain_percent": 0, "partner_principal_strains_percent": [1.6, 1.0], "wire_thickness_A": 14.9, "partner_thickness_A": 10.3, "wire_atoms_in_a_full_layer": 9, "wire_atoms_added_at_the_interface": 0, "wires_outer_layers": [{"atoms": 9, "spacing_from_the_partners_first_layer_A": 2.26}], "pairs_across_the_interface": {"Si-C": {"shortest_A": 3.11}, "Si-Si": {"shortest_A": 2.36, "within_2.66_A": {"pairs_per_nm2": 10.2, "mean_A": 2.51}}, "Ti-C": {"shortest_A": 2.49, "within_2.83_A": {"pairs_per_nm2": 3.4, "mean_A": 2.57}}, "Ti-Si": {"shortest_A": 2.61, "within_3.25_A": {"pairs_per_nm2": 15.3, "mean_A": 2.81}}}, "work_of_separation_J_m2": 2.83, "parted_face": "The faces keep the interface's own arrangement or number of atoms, so they aren't both perfect.", "work_of_adhesion_against_a_perfect_face_J_m2": 2.8, "work_of_parting_one_layer_within_the_wire_J_m2": 2.85, "found_by": "learned potentials' searches over translations and the number of the wire's formula units, with the lowest forms relaxed in r²SCAN. The orientation and termination were chosen, and the interface was kept sharp.", "antisites": "The clean interface already has Ti on a site of the crystal's Si (0.8 Å from the plane) and Si on a site of the crystal's Ti (1.4 Å from the plane). Sites here are named by their atoms in the clean cell. So a guest or vacancy in such an atom's place is really on the other sublattice, and its binding includes that antisite's removal, while the other element in its place restores the crystal's order."}, "in_the_perfect_crystal": [{"form": "in place of Si", "r²SCAN": {"site_without_the_guest": {"neighbours": "5 Si at a mean 2.66 Å and 5 Ti at a mean 2.67 Å", "Voronoi_volume_A3": 13.9}, "guest_to_neighbours_A": {"Ti": [2.54, 2.54, 2.72, 2.72, 2.78], "Si": [2.6, 2.6, 2.72, 2.88, 2.88, 3.21, 3.21, 3.22, 3.22]}, "guest_Voronoi_volume_A3": 14.4, "largest_move_of_the_host_A": 0.09, "guest_Bader_charge_e": -0.95, "guest_Hirshfeld_moment_muB": 0.0}, "PBEsol": {"guest_Hirshfeld_moment_muB": 0.0}, "RPBE": {"guest_Hirshfeld_moment_muB": 0.0}}], "at_the_interface": [{"form": "in place of Si, 1.2 Å from the plane", "such_places_per_nm2": 1.7, "r²SCAN": {"site_without_the_guest": {"neighbours": "4 Si at a mean 2.66 Å, 4 Ti at a mean 2.61 Å and 2 C at a mean 3.38 Å", "Voronoi_volume_A3": 14.9}, "guest_to_neighbours_A": {"Si": [2.43, 2.58, 2.92], "Ti": [2.55, 2.58, 2.69, 2.72], "C": [3.1, 3.49]}, "guest_Voronoi_volume_A3": 15.6, "largest_move_of_the_host_A": 0.19, "guest_Bader_charge_e": -1.09, "guest_Hirshfeld_moment_muB": 0.0, "segregation_energy_eV": -0.1}, "PBEsol": {"guest_Hirshfeld_moment_muB": 0.0}, "RPBE": {"guest_Hirshfeld_moment_muB": 0.0}}, {"form": "in place of Si, 1.2 Å from the plane", "such_places_per_nm2": 1.7, "r²SCAN": {"site_without_the_guest": {"neighbours": "3 Ti at a mean 2.61 Å, 7 Si at a mean 2.77 Å and 3 C at a mean 3.50 Å", "Voronoi_volume_A3": 14.8}, "guest_to_neighbours_A": {"Ti": [2.53, 2.59, 2.62], "Si": [2.58, 2.63, 2.69, 2.76, 2.99, 3.1, 3.15, 3.18], "C": [3.23, 3.44, 3.69]}, "guest_Voronoi_volume_A3": 15.4, "largest_move_of_the_host_A": 0.18, "guest_Bader_charge_e": -0.87, "guest_Hirshfeld_moment_muB": 0.0, "segregation_energy_eV": -0.04}}, {"form": "in place of Si, 1.1 Å from the plane", "such_places_per_nm2": 1.7, "r²SCAN": {"site_without_the_guest": {"neighbours": "4 Si at a mean 2.54 Å, 3 Ti at a mean 2.62 Å and 3 C at a mean 3.47 Å", "Voronoi_volume_A3": 14.8}, "guest_to_neighbours_A": {"Si": [2.35, 2.44, 2.7], "Ti": [2.6, 2.64, 2.65], "C": [3.19, 3.34, 3.7]}, "guest_Voronoi_volume_A3": 15.7, "largest_move_of_the_host_A": 0.18, "guest_Bader_charge_e": -1.15, "guest_Hirshfeld_moment_muB": 0.0, "segregation_energy_eV": -0.04}}, {"form": "in place of Si, 1.1 Å from the plane", "such_places_per_nm2": 1.7, "r²SCAN": {"site_without_the_guest": {"neighbours": "4 Si at a mean 2.64 Å, 4 Ti at a mean 2.59 Å and 4 C at a mean 3.58 Å", "Voronoi_volume_A3": 14.7}, "guest_to_neighbours_A": {"Si": [2.47, 2.68, 2.72, 3.01], "Ti": [2.54, 2.57, 2.62, 2.63], "C": [3.18, 3.4, 3.81, 3.87]}, "guest_Voronoi_volume_A3": 15.2, "largest_move_of_the_host_A": 0.13, "guest_Bader_charge_e": -1.04, "guest_Hirshfeld_moment_muB": 0.0, "segregation_energy_eV": 0.0}}, {"form": "in place of Si, 1.2 Å from the plane", "such_places_per_nm2": 1.7, "r²SCAN": {"site_without_the_guest": {"neighbours": "5 Si at a mean 2.68 Å, 4 Ti at a mean 2.62 Å and 2 C at a mean 3.43 Å", "Voronoi_volume_A3": 14.5}, "guest_to_neighbours_A": {"Si": [2.51, 2.61, 2.67, 2.94, 3.07, 3.08], "Ti": [2.51, 2.59, 2.65, 2.73], "C": [3.09, 3.7]}, "guest_Voronoi_volume_A3": 15.1, "largest_move_of_the_host_A": 0.16, "guest_Bader_charge_e": -1.01, "guest_Hirshfeld_moment_muB": 0.0, "segregation_energy_eV": 0.01}}, {"form": "in place of Si, 3.2 Å from the plane", "such_places_per_nm2": 1.7, "r²SCAN": {"site_without_the_guest": {"neighbours": "5 Si at a mean 2.70 Å and 6 Ti at a mean 2.71 Å", "Voronoi_volume_A3": 14.2}, "guest_to_neighbours_A": {"Ti": [2.51, 2.59, 2.66, 2.77, 2.84, 2.85], "Si": [2.59, 2.7, 2.85, 2.86, 2.98, 3.17]}, "guest_Voronoi_volume_A3": 14.7, "largest_move_of_the_host_A": 0.14, "guest_Bader_charge_e": -1.01, "guest_Hirshfeld_moment_muB": 0.0, "segregation_energy_eV": 0.06}}, {"form": "in place of Si, 3.4 Å from the plane (the tightest site)", "such_places_per_nm2": 1.7, "r²SCAN": {"site_without_the_guest": {"neighbours": "7 Si at a mean 2.67 Å and 4 Ti at a mean 2.69 Å", "Voronoi_volume_A3": 13.6}, "guest_to_neighbours_A": {"Si": [2.47, 2.56, 2.67, 2.69, 2.85, 2.9], "Ti": [2.48, 2.67, 2.73, 2.79]}, "guest_Voronoi_volume_A3": 14.3, "largest_move_of_the_host_A": 0.16, "guest_Bader_charge_e": -0.9, "guest_Hirshfeld_moment_muB": 0.0, "segregation_energy_eV": 0.25}}, {"form": "in place of Si, 1.4 Å from the plane (the roomiest site)", "such_places_per_nm2": 1.7, "r²SCAN": {"site_without_the_guest": {"neighbours": "6 Si at a mean 2.65 Å, 2 Ti at a mean 2.67 Å and 3 C at a mean 3.68 Å", "Voronoi_volume_A3": 15.4}, "guest_off_that_site_A": 0.39, "guest_to_neighbours_A": {"Si": [2.41, 2.64, 2.69, 2.69, 2.73, 3.0], "Ti": [2.65, 2.73], "C": [3.17, 3.46, 3.74]}, "guest_Voronoi_volume_A3": 16.0, "largest_move_of_the_host_A": 0.25, "guest_Bader_charge_e": -0.84, "guest_Hirshfeld_moment_muB": 0.0, "segregation_energy_eV": 0.32}}], "lowest_form": {"segregation_energy_eV": {"r²SCAN": -0.1, "PBEsol": 0.0, "RPBE": -0.08}, "agreement": "In r²SCAN and RPBE the interface binds the guest. In PBEsol the value is within 0.05 eV of zero. They span 0.10 eV, or 100% of the largest."}, "cohesion": {"method": "The cell is parted between its two materials by 13 Å of vacuum, with a dipole correction, and relaxed. The change in the work of separation is the guest's energy on the faces less that in its lowest form at the interface (Rice and Wang's measure), so a positive one strengthens it and a negative one embrittles it. This is ideal brittle parting, with no plasticity, and it matters only as far as the guest gathers there. r²SCAN relaxed 5 forms on the faces, all but one from the potential. The two materials stay joined at the cell's second interface.", "lab_check": "This sort missed its lab check, of the sign of a guest's effect on adhesion. With the guest in the lowest form that counted on either face, r²SCAN (in some cases r²SCAN+rVV10) had the right sign in 12 of 13 cases where it lowers a measured adhesion, and in 6 of 11 where it raises one (3 of 11 before we found values on oxides' faces unsound, and stopped counting them). With the guest kept on the wire's face those were 9 of 13 and 9 of 11. Most of the measurements are loose, and a bare face can be far more reactive than a real one.", "doubts": ["Some of these results are doubtful; see the notes after them."], "with_the_guest_on_the_face_of_the_wire": {"form": "in place of Si, 0.3 Å beyond the outermost plane of the face of TiSi2", "r²SCAN": {"site_without_the_guest": {"neighbours": "1 Si at a mean 2.39 Å and 4 Ti at a mean 2.62 Å"}, "guest_off_that_site_A": 0.34, "guest_to_neighbours_A": {"Si": [2.43], "Ti": [2.58, 2.58, 2.62, 2.84]}, "largest_move_of_the_host_A": 0.15, "guest_Bader_charge_e": -1.11, "guest_Hirshfeld_moment_muB": 0.0, "change_in_work_function_eV": -0.03, "segregation_energy_eV": -0.88}, "PBEsol": {"guest_Hirshfeld_moment_muB": 0.0}, "RPBE": {"guest_Hirshfeld_moment_muB": 0.0}, "change_in_work_of_separation_eV_per_guest": {"r²SCAN": -0.77, "PBEsol": -0.73, "RPBE": -0.76}}, "with_the_guest_on_the_face_of_the_other_material": {"form": "1.9 Å beyond the outermost plane of the face of SiC, with one Si site left empty on the other face", "r²SCAN": {"site_without_the_guest": {"neighbours": "5 Si at a mean 2.66 Å and 2 Ti at a mean 2.60 Å"}, "guest_to_neighbours_A": {"Si": [2.49, 2.5, 2.5], "C": [3.15, 3.15, 3.15]}, "largest_move_of_the_host_A": 0.29, "guest_Bader_charge_e": -0.56, "guest_Hirshfeld_moment_muB": 0.05, "change_in_work_function_eV": 0.03}, "PBEsol": {"guest_Hirshfeld_moment_muB": 0.07}, "RPBE": {"guest_Hirshfeld_moment_muB": 0.05}}, "notes_on_the_results": {"doubts": ["In r²SCAN, PBEsol and RPBE, on the faces, the cell without the guest is magnetic, and the guest can change its moments."]}}, "structure": {"about": "The lowest form at the interface, relaxed in r²SCAN, in Å, from the guest outwards. The interface is normal to z.", "cell": [[7.115, 4.132, 0.0], [-7.158, 4.132, 0.0], [-0.29, -1.287, 25.18]], "atoms": "As 0.00 0.00 0.00; Si -0.95 0.21 2.23; Ti -0.61 2.48 -0.05; Ti 1.87 -1.77 -0.13; Si -0.56 1.13 -2.26; Ti 2.35 1.27 0.27; Ti -0.52 -1.64 -2.11; Si 1.94 -0.22 -2.17; Si -2.66 -1.46 -0.40; Si 2.06 -0.46 2.24; C 0.36 -0.95 2.93; Si -2.95 1.14 -0.12; Si -0.28 -3.21 -0.03; C -0.66 2.03 2.76; Si 0.04 -2.70 2.26; Si 1.06 2.68 2.18; Si -2.78 -0.13 -2.38; Ti 1.88 2.48 -2.29; C -2.69 -0.34 2.78; C 2.40 1.40 2.74; Si -2.99 -2.12 2.18; Si 4.24 -0.47 -0.01; Ti -2.86 2.49 -2.25; Ti 0.69 0.41 -4.35; Si -0.45 3.86 -2.25; C -1.66 -3.28 2.88; Si -4.05 0.90 2.17; Si 4.09 1.01 -2.14; C 3.46 -1.53 2.93; Si -1.72 -1.02 -4.38; Si 0.37 -0.93 4.78; Si 0.70 -2.31 -4.34; Si -1.68 1.80 -4.40; Si -0.66 2.03 4.71; Si 3.00 -0.99 -4.36; Si -2.69 -0.34 4.71; Si 0.65 3.15 -4.38; Si -5.43 -0.37 -0.14; C 0.71 0.86 5.33; Si 2.40 1.43 4.68; Si 5.09 -0.90 2.25; Si 3.10 1.81 -4.38; C -1.33 -1.51 5.37; Si -5.27 1.04 -2.27; C -2.35 1.43 5.34; Si -1.66 -3.28 4.75; Ti -4.09 0.41 -4.41; C 1.73 -2.11 5.39; Si 3.43 -1.52 4.78; C -5.73 0.27 2.87; C 3.75 0.26 5.35; Si 0.66 -0.99 -6.48; Ti -1.71 0.40 -6.51; Si 0.68 1.79 -6.49; Ti 5.41 0.41 -4.32; C -4.38 -0.94 5.32; Si -1.65 -2.35 -6.49; Ti 3.06 0.39 -6.50; Si 0.71 0.86 7.24; Si -1.76 3.15 -6.48; Si -5.74 0.26 4.74; Si -1.32 -1.51 7.26; Si -2.36 1.43 7.23; Si -4.10 -1.00 -6.50; Si 1.73 -2.10 7.26; Si -4.04 1.82 -6.51; C -1.00 0.28 7.85; C 2.07 -0.32 7.85; Si 3.75 0.27 7.23; C 0.03 -2.71 7.87; C 1.04 2.62 7.88; Si -4.39 -0.93 7.23; Si -0.50 -0.32 -8.61; C 6.82 -0.34 5.35; C -3.02 -2.09 7.86; Si 1.83 1.09 -8.60; C -4.07 0.84 7.84; Ti -0.54 2.48 -8.60; Ti 1.87 -1.71 -8.62; Si -0.55 -3.07 -8.61; Ti -6.46 0.41 -6.48; Si -2.95 1.07 -8.67; Ti -2.89 -1.68 -8.61; C 5.13 -0.92 7.84; Si 4.28 -0.30 -8.66; Si -0.98 0.26 9.75; Si 6.83 -0.34 7.24; Si 2.05 -0.33 9.75; Si -5.22 -0.30 -8.61; Si 0.03 -2.67 9.78; Si 1.03 2.61 9.78; C 0.37 -0.91 10.27; Si -3.01 -2.09 9.74; Si -4.05 0.86 9.72; C -0.66 2.07 10.42; Si -0.59 1.03 -10.63; C -2.71 -0.28 10.34; C 2.44 1.44 10.41; Si 1.90 -0.25 -10.63; Ti -0.43 -1.71 -10.78; C 3.44 -1.54 10.34; Si 5.12 -0.91 9.70; C -1.68 -3.26 10.42; Si -2.86 -0.29 -10.75; Ti 1.76 2.47 -10.78; Si -0.50 3.92 -10.77; Ti -2.92 2.45 -10.90; Si 4.18 1.06 -10.72; C -5.75 0.23 10.42; Si -5.31 0.96 -10.78; Si -2.06 -0.03 12.24; Si -0.21 1.57 12.31; Ti 0.36 -0.91 12.45; Si 2.72 0.64 12.31; Si 2.79 -1.77 12.21; Si -1.94 -2.46 12.31; Si 0.99 -3.38 12.33; Ti -4.33 -0.99 12.15; Ti 5.07 -0.84 12.25"}, "run_times": ["relaxations with the learned potential PET-MAD, which propose the guest's sites, 3 runs (96 to 119 atoms): 63 to 218 s each on 16 vCPUs (AMD EPYC).", "r²SCAN relaxation, 23 runs (96 to 119 atoms): 55 to 969 s each on 8 vCPUs (AMD EPYC, AMD EPYC 9755, Intel Xeon).", "r²SCAN single point, with a search for lower electronic states, in the DFT code, 11 runs (96 to 119 atoms): 269 to 1,607 s each on 8 vCPUs (AMD EPYC, Intel Xeon).", "PBEsol stresses of the perfect crystal, for its lattice, in the DFT code (6 atoms): 76 s on 16 vCPUs (AMD EPYC).", "PBEsol single point, with a search for lower electronic states, in the DFT code, 4 runs (96 to 119 atoms): 195 to 616 s each on 8 vCPUs (AMD EPYC, Intel Xeon).", "RPBE stresses of the perfect crystal, for its lattice, in the DFT code (6 atoms): 59 s on 16 vCPUs (AMD EPYC).", "RPBE single point, with a search for lower electronic states, in the DFT code, 4 runs (96 to 119 atoms): 126 to 905 s each on 8 vCPUs (AMD EPYC, Intel Xeon).", "r²SCAN single point, with a search for lower electronic states, in the DFT code, 2 runs (119 atoms): 45 to 60 s each on one H200.", "r²SCAN single point, with a search for lower electronic states, in the DFT code (119 atoms): 45 s on one H100.", "r²SCAN single point, with a search for lower electronic states, in the DFT code, 4 runs (119 atoms): 575 to 3,521 s each on 16 vCPUs (AMD EPYC, AMD EPYC 9755, Intel Xeon).", "PBEsol single point, with a search for lower electronic states, in the DFT code, 3 runs (119 atoms): 28 to 47 s each on one H100.", "PBEsol single point, with a search for lower electronic states, in the DFT code (119 atoms): 30 s on one H200.", "RPBE single point, with a search for lower electronic states, in the DFT code, 3 runs (119 atoms): 26 to 36 s each on one H100.", "RPBE single point, with a search for lower electronic states, in the DFT code (119 atoms): 33 s on one H200."]}